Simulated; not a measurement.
{"conductor": "NbAs (TaAs type)", "space_group": "I4_1md (109)", "shape": "a free-standing (001) film whose faces are the two unlike sides of one cut, with the upper ending in Nb", "atoms_in_the_bare_cut's_repeat": "Nb10As10", "cover_on_the_upper_face": "H", "nominal_thickness_nm_at_r²SCAN's_lattice": 2.95, "series": ["The (001) films of NbAs (TaAs type) whose faces are the two unlike sides of one cut, with the upper ending in Nb, with H on the upper face", "Covers on the 2.95 nm (001) film of NbAs (TaAs type) whose faces are the two unlike sides of one cut, with the upper ending in Nb"], "about": "The ballistic conductance counts the channels that are open along the current, with the atoms at rest. It's the most that this perfect periodic structure could pass, with ideal contacts, and isn't a resistivity: a real line conducts far less once it's longer than a mean free path, and roughness can scatter its surface's states most.", "method": "Plane-wave PAW DFT in VASP, in r²SCAN, PBEsol, RPBE and PBEsol+SOC, at 450 eV, with the datasets H, As and Nb_pv, about 13 Å of vacuum and no dipole correction. The structure is r²SCAN's, and in PBEsol and RPBE it's scaled evenly to that method's own bulk volume, without being relaxed again. PBEsol+SOC adds spin–orbit coupling to PBEsol's converged potential, without further self-consistency. The self-consistent run, which gives the work function, has a Gaussian smearing of 0.06 eV, and k-points that span 60 Å or more. In its fixed potential we took the bands and their slopes at 289 k-points in r²SCAN. Our own script then continued each level linearly across its cell of that mesh, found the chemical potential at 300 K, and averaged the number of open channels over the electrons' energies. The bulk's values are calculated likewise, along the same direction, with our tests' finer mesh and shorter step, which may still leave them a few per cent too high. The nominal thickness is that of a layer that holds the conductor's atoms at the bulk's mean volume for an atom. The adsorption energy is over the bare film and half of a molecule of H2, at 0 K and with no zero-point energy, so a negative one binds. 1 fΩ m² is 10⁻¹⁵ Ω m², and one quantum is 77.5 µS.", "structure_found_by": "It's a flat cut through the crystal. It keeps r²SCAN's bulk lattice along its plane, in the shortest repeat. PBEsol relaxed all its atoms, both as cut and from a shaken start with no symmetry. The shaken one ended no lower, to within 7 meV, so r²SCAN then relaxed the other. Longer repeats and other packings weren't searched, so it needn't be the lowest form, and a real film might reconstruct or break up. One H atom in each repeat was then set on the upper face at 6 places in turn, and the whole film was shaken and relaxed in PBEsol. Those ended up to 0.12 eV apart, and r²SCAN relaxed the lowest, in any symmetry that it nearly had and that cost it no energy. It did the same for the next that was over 0.02 eV higher, and this is the lower of the two. Other coverages, other orders and starts beneath the face weren't tried. The cover has one atom in each repeat of the bare film, or 8.3 per nm². It's perfectly ordered, so it changes the bands but scatters nothing. Its atoms lie 3.5 Å apart, in rows that are 3.5 Å apart and run at 0° to [010] and 90° to [100]. r²SCAN's relaxation has 0.1 eV of smearing, and k-points that span 40 Å or more. With those it also tried a start with parallel moments and one with mixed signs. The cell is 0.006 eV lower with moments, so it was relaxed again with them, and the other methods start from those. Each method's final run also started from larger moments, whose state is taken, with no further relaxation, if it's over 3 meV lower. Another magnetic order may be lower still. The bare film, with which it's compared, is magnetic.", "tests": "Our sums gave free electrons' exact conductance within 1% in one, two and three dimensions, but they can miscount at a node or a small gap, usually upwards, unless the mesh there is very fine. Several metals' bulk conductances are within about 1% of those that a second code, our DFT code, gave by another method, and CoSi's and CuAl2's within 3%. A finer mesh moved most tested bulks' by at most about 1%. In seven films, of Cu, Ru, Mo, NiAl, MoP, CoSi and NbAs, a cutoff of 600 eV, 5 Å more vacuum, denser k-points or a finer mesh for the bands moved r²SCAN's conductance by at most 1.1%, its excess energy by 0.4% and its work function by 0.03 eV (0.7%). ", "lab_check": "The conductance hasn't been checked against measurements. The work functions missed our check, on 24 clean faces of ten elements, in films of 1.5 nm or more, against Derry, Kern and Worth's recommended values (as arXiv:1902.07811 quotes them). On average r²SCAN's were 0.28 eV (5.9%) off, PBEsol's 0.20 eV (4.2%) and RPBE's 0.41 eV (8.7%), mostly too low, where our mark was 5%. Their changes between faces were 38 to 43% off, against a mark of 35%, though about 89% had the right sign.", "doubts": ["Some of these results are doubtful; see the notes after them."], "results": {"r²SCAN": {"ballistic_conductance_along": {"[010]": {"in_quanta_of_2e2_over_h_per_nm_of_width": 5.84, "per_area_of_the_cross_section_per_fOhm_m2": 0.154, "the_bulk's_per_fOhm_m2": 0.0468, "over_the_bulk's": 3.28, "over_the_bare_film's": 0.91, "quanta_with_the_chemical_potential_shifted_by_eV": {"-0.2": 10.2, "-0.1": 8.37, "+0.1": 4.81, "+0.2": 5.0}, "percent_in_the_up_spin": 45, "conductivity_over_the_bulk's_if_all_states_had_one_lifetime": 2.47}, "[100]": {"in_quanta_of_2e2_over_h_per_nm_of_width": 6.98, "per_area_of_the_cross_section_per_fOhm_m2": 0.184, "the_bulk's_per_fOhm_m2": 0.0468, "over_the_bulk's": 3.92, "over_the_bare_film's": 1.11, "quanta_with_the_chemical_potential_shifted_by_eV": {"-0.2": 11.8, "-0.1": 10.2, "+0.1": 6.01, "+0.2": 6.64}, "percent_in_the_up_spin": 45, "conductivity_over_the_bulk's_if_all_states_had_one_lifetime": 3.33}}, "density_of_states_at_the_chemical_potential_per_eV_and_atom_of_the_conductor": 0.189, "the_bulk's_density_of_states": 0.0445, "mean_of_the_two_faces'_work_functions_eV": 5.2, "adsorption_energy_eV_per_atom": -0.7, "moments_in_the_atoms'_spheres_muB": {"least": -0.02, "most": 0.43, "sum": 0.5}, "another_state_of_the_spins": {"from": "the relaxation's own state, so the values above are from larger starting moments", "the_cell's_energy_over_the_state_above_eV": 0.008, "moments_muB": "none", "conductance_per_area_per_fOhm_m2": {"[010]": 0.195, "[100]": 0.229}}}, "PBEsol": {"lengths_scaled_by": 0.9915, "ballistic_conductance_along": {"[010]": {"in_quanta_of_2e2_over_h_per_nm_of_width": 7.97, "per_area_of_the_cross_section_per_fOhm_m2": 0.211, "the_bulk's_per_fOhm_m2": 0.0501, "over_the_bulk's": 4.22, "over_the_bare_film's": 0.897, "quanta_with_the_chemical_potential_shifted_by_eV": {"-0.2": 11.4, "-0.1": 10.4, "+0.1": 5.01, "+0.2": 4.68}, "conductivity_over_the_bulk's_if_all_states_had_one_lifetime": 3.09}, "[100]": {"in_quanta_of_2e2_over_h_per_nm_of_width": 9.55, "per_area_of_the_cross_section_per_fOhm_m2": 0.253, "the_bulk's_per_fOhm_m2": 0.0501, "over_the_bulk's": 5.06, "over_the_bare_film's": 1.06, "quanta_with_the_chemical_potential_shifted_by_eV": {"-0.2": 13.6, "-0.1": 12.7, "+0.1": 6.04, "+0.2": 4.92}, "conductivity_over_the_bulk's_if_all_states_had_one_lifetime": 4.03}}, "density_of_states_at_the_chemical_potential_per_eV_and_atom_of_the_conductor": 0.281, "the_bulk's_density_of_states": 0.0483, "mean_of_the_two_faces'_work_functions_eV": 5.16, "adsorption_energy_eV_per_atom": -0.91, "moments_in_the_atoms'_spheres_muB": "none"}, "RPBE": {"lengths_scaled_by": 1.0074, "ballistic_conductance_along": {"[010]": {"in_quanta_of_2e2_over_h_per_nm_of_width": 7.51, "per_area_of_the_cross_section_per_fOhm_m2": 0.196, "the_bulk's_per_fOhm_m2": 0.0495, "over_the_bulk's": 3.96, "over_the_bare_film's": 0.986, "quanta_with_the_chemical_potential_shifted_by_eV": {"-0.2": 11.0, "-0.1": 9.56, "+0.1": 4.57, "+0.2": 4.47}, "conductivity_over_the_bulk's_if_all_states_had_one_lifetime": 2.85}, "[100]": {"in_quanta_of_2e2_over_h_per_nm_of_width": 9.04, "per_area_of_the_cross_section_per_fOhm_m2": 0.236, "the_bulk's_per_fOhm_m2": 0.0495, "over_the_bulk's": 4.77, "over_the_bare_film's": 1.25, "quanta_with_the_chemical_potential_shifted_by_eV": {"-0.2": 13.3, "-0.1": 12.8, "+0.1": 5.88, "+0.2": 5.01}, "conductivity_over_the_bulk's_if_all_states_had_one_lifetime": 3.86}}, "density_of_states_at_the_chemical_potential_per_eV_and_atom_of_the_conductor": 0.297, "the_bulk's_density_of_states": 0.0529, "mean_of_the_two_faces'_work_functions_eV": 4.98, "adsorption_energy_eV_per_atom": -0.58, "moments_in_the_atoms'_spheres_muB": "none"}, "PBEsol+SOC": {"lengths_scaled_by": 0.9915, "ballistic_conductance_along": {"[010]": {"in_quanta_of_2e2_over_h_per_nm_of_width": 7.74, "per_area_of_the_cross_section_per_fOhm_m2": 0.205, "the_bulk's_per_fOhm_m2": 0.0419, "over_the_bulk's": 4.9, "quanta_with_the_chemical_potential_shifted_by_eV": {"-0.2": 11.3, "-0.1": 10.2, "+0.1": 4.79, "+0.2": 4.59}, "conductivity_over_the_bulk's_if_all_states_had_one_lifetime": 3.85}, "[100]": {"in_quanta_of_2e2_over_h_per_nm_of_width": 9.22, "per_area_of_the_cross_section_per_fOhm_m2": 0.245, "the_bulk's_per_fOhm_m2": 0.0419, "over_the_bulk's": 5.83, "quanta_with_the_chemical_potential_shifted_by_eV": {"-0.2": 13.5, "-0.1": 12.5, "+0.1": 5.85, "+0.2": 4.83}, "conductivity_over_the_bulk's_if_all_states_had_one_lifetime": 5.05}}, "density_of_states_at_the_chemical_potential_per_eV_and_atom_of_the_conductor": 0.277, "the_bulk's_density_of_states": 0.0473}}, "agreement_on_the_conductance_per_area": {"[010]": {"range_across_methods_as_percent_of_their_mean": 30, "it_is": "above the bulk's in every method"}, "[100]": {"range_across_methods_as_percent_of_their_mean": 30, "it_is": "above the bulk's in every method"}}, "inside_the_film": {"about": "In r²SCAN. The shares of the conductance along [010] weigh each state by its projections on the atoms' spheres, which favour d orbitals.", "layers": 20, "spacings_of_the_top_layers_in_the_bulk_and_here_A": [[0.968, 0.922], [1.978, 1.971], [0.968, 0.979]], "the_cover": {"atoms_per_nm2": 8.3, "height_over_the_conductor's_highest_atom_A": 1.15, "bonds_within_1.25_times_its_shortest_A": {"Nb": [2.08, 2.08]}, "percent_of_the_conductance": 0.1}, "percent_of_the_conductance_by_layer_from_the_top": [["Nb", 18.8], ["As", 1.4], ["Nb", 9.2], ["As", 0.8], ["Nb", 5.7], ["As", 0.9], ["Nb", 5.5], ["As", 0.6], ["Nb", 3.7], ["As", 0.7], ["Nb", 4.7], ["As", 0.8], ["Nb", 5.3], ["As", 1.4], ["Nb", 9.4], ["As", 1.2], ["Nb", 8.1], ["As", 1.9], ["Nb", 10.4], ["As", 9.6]], "surface_states": {"about": "States with over three quarters of their weight within 5 Å of the outermost atoms. We haven't tested which of them are topological.", "percent_of_the_conductance": 40, "percent_of_the_atoms_that_lie_there": 38}}, "structure_in_r²SCAN": {"repeat_A": [[3.4692, 0.0, 0.0], [0.0, 3.4692, 0.0]], "currents'_directions": {"[010]": [1.0, 0.0, 0.0], "[100]": [0.0, -1.0, 0.0]}, "atoms_A": [["As", 1.728, 0.008, 7.458], ["Nb", -0.006, 1.742, 8.455], ["As", 1.728, 1.742, 10.435], ["Nb", -0.006, 0.008, 11.424], ["As", -0.006, 1.742, 13.398], ["Nb", 1.728, 0.008, 14.373], ["As", -0.006, 0.008, 16.35], ["Nb", 1.728, 1.742, 17.32], ["As", 1.728, 0.008, 19.298], ["Nb", -0.006, 1.742, 20.267], ["As", 1.728, 1.742, 22.246], ["Nb", -0.006, 0.008, 23.215], ["As", -0.006, 1.742, 25.193], ["Nb", 1.728, 0.008, 26.162], ["As", -0.006, 0.008, 28.138], ["Nb", 1.728, 1.742, 29.108], ["As", 1.728, 0.008, 31.08], ["Nb", -0.006, 1.742, 32.059], ["As", 1.728, 1.742, 34.03], ["Nb", -0.006, 0.008, 34.952], ["H", 1.728, 0.008, 36.097]], "their_moments_muB": [0.0, 0.0, 0.0, 0.0, 0.0, 0.0, 0.0, 0.0, 0.0, 0.0, 0.0, 0.0, 0.0, 0.0, 0.0, 0.03, 0.0, 0.04, -0.02, 0.34, 0.0]}, "notes_on_the_results": {"doubts": ["It has moments in r²SCAN, unlike the bulk in these runs. r²SCAN tends to overestimate a metal's moments, so they may be too large or spurious.", "The largest moment in r²SCAN was 0.34 μB in the relaxation, and 0.01 μB in a final run from those moments, with a narrower smearing and denser k-points, so the moments are unsure.", "The methods differ by over half on the largest moment, which is part of their spread.", "In r²SCAN two starts ended in different states of the spins. "]}, "run_times": ["r²SCAN relaxation of a bulk crystal, in VASP, 2 runs (4 atoms): 49 to 277 s each on 16 vCPUs (AMD EPYC).", "r²SCAN bands of a bulk crystal, in VASP (4 atoms): 8,225 s on 32 vCPUs (AMD EPYC).", "PBEsol relaxation of a bulk crystal, in VASP, 2 runs (4 atoms): 22 to 97 s each on 16 vCPUs (AMD EPYC, Intel Xeon).", "PBEsol bands of a bulk crystal, in VASP (4 atoms): 2,937 s on 32 vCPUs (AMD EPYC).", "RPBE relaxation of a bulk crystal, in VASP, 2 runs (4 atoms): 27 to 112 s each on 16 vCPUs (AMD EPYC, Intel Xeon).", "RPBE bands of a bulk crystal, in VASP (4 atoms): 5,113 s on 32 vCPUs (AMD EPYC).", "PBEsol bands with spin–orbit coupling of a bulk crystal, in VASP (4 atoms): 16,429 s on 32 vCPUs (AMD EPYC).", "PBEsol relaxation of a film, in VASP, 10 runs (20 to 21 atoms): 268 to 7,110 s each on 16 vCPUs (AMD EPYC, Intel Xeon).", "r²SCAN relaxation of a film, in VASP, 6 runs (20 to 21 atoms): 3,538 to 12,439 s each on 16 vCPUs (AMD EPYC).", "r²SCAN single point of a film, in VASP, 9 runs (20 to 21 atoms): 2,191 to 13,356 s each on 16 vCPUs (AMD EPYC, Intel Xeon).", "r²SCAN bands of a film, in VASP, 3 runs (20 to 21 atoms): 17,131 to 41,523 s each on 16 vCPUs (AMD EPYC, Intel Xeon).", "r²SCAN single point of a bulk crystal, in VASP (4 atoms): 92 s on 16 vCPUs (AMD EPYC).", "PBEsol bands of a film, in VASP, 2 runs (20 to 21 atoms): 5,555 to 21,536 s each on 16 vCPUs (AMD EPYC).", "PBEsol single point of a film, in VASP, 3 runs (20 to 21 atoms): 2,131 to 2,775 s each on 16 vCPUs (AMD EPYC, Intel Xeon).", "PBEsol single point of a bulk crystal, in VASP (4 atoms): 50 s on 16 vCPUs (AMD EPYC).", "RPBE bands of a film, in VASP, 2 runs (20 to 21 atoms): 10,005 to 18,752 s each on 16 vCPUs (AMD EPYC, Intel Xeon).", "RPBE single point of a film, in VASP, 3 runs (20 to 21 atoms): 1,831 to 2,326 s each on 16 vCPUs (AMD EPYC, Intel Xeon).", "RPBE single point of a bulk crystal, in VASP (4 atoms): 41 s on 16 vCPUs (AMD EPYC).", "PBEsol relaxation of a film, in VASP, which ended unfinished, 2 runs (21 atoms): 6,884 to 7,743 s each on 16 vCPUs (AMD EPYC).", "r²SCAN relaxation of a molecule, in VASP, 2 runs (2 atoms): 26 to 31 s each on 16 vCPUs (AMD EPYC).", "r²SCAN single point of a molecule, in VASP (2 atoms): 12 s on 16 vCPUs (AMD EPYC).", "PBEsol relaxation of a molecule, in VASP, 2 runs (2 atoms): 6 to 11 s each on 16 vCPUs (AMD EPYC, Intel Xeon).", "PBEsol single point of a molecule, in VASP (2 atoms): 7 s on 16 vCPUs (AMD EPYC).", "RPBE relaxation of a molecule, in VASP, 2 runs (2 atoms): 6 to 25 s each on 16 vCPUs (AMD EPYC).", "RPBE single point of a molecule, in VASP (2 atoms): 8 s on 16 vCPUs (AMD EPYC).", "PBEsol bands with spin–orbit coupling of a film, in VASP (21 atoms): 38,324 s on 16 vCPUs (AMD EPYC)."]}